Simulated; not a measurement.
{"formula": "CeCrS3", "space_group": "Pnma", "property": "a calculation that gave no result", "of": {"calculation": "the analysis of the shells"}, "method": {"name": "the analysis of the shells, for the crystal as relaxed in r²SCAN", "program": "dft"}, "notes": ["The remaining notes are on the crystal's structure and ground state.", "The measured crystal that matches it was made under high pressure, and may be only metastable at normal pressure.", "r²SCAN leaves the 4f electron of trivalent Ce at the Fermi level, which can make an insulator a metal. A partly filled 4f shell has several states in r²SCAN, and a calculation can end in one that is up to 0.1 eV per atom above the lowest.", "Beside the open 4f shell of trivalent Ce, Eu or Yb, the gap in r²SCAN usually opens at the 4f levels, and was 4 to 8 times too narrow in our tests on five oxides.", "r²SCAN can choose the wrong magnetic order, or give one to a crystal that really has none."], "caution": "The crystal's structure or ground state is in some doubt; see the notes after the results.", "structure": {"cell": {"a": 7.835, "b": 3.785, "c": 13.116}, "sites": [["Ce", "4c", 0.0868, 0.25, 0.1716], ["Cr", "4c", 0.3417, 0.25, 0.9475], ["S", "4c", 0.1963, 0.25, 0.7881], ["S", "4c", 0.3367, 0.25, 0.506], ["S", "4c", 0.4852, 0.25, 0.1073]], "relaxed_in": "r²SCAN", "starting_structure": "a measured one from the Crystallography Open Database"}, "ground_state": {"method": "r²SCAN", "program": "dft", "energy_above_hull_meV_per_atom": 0, "magnetic_order": "ferrimagnetic", "kind_of_order_is_decided_in_this_method": false}, "notes_on_the_results": {"notes": ["The DFT code has no result, since this run didn't finish.", "The remaining notes are on the crystal's structure and ground state.", "The magnetic order is undecided, since the lowest states are too close to rank with confidence.", "Relaxing the crystal in its magnetic order failed or led to another order, so its structure is not its own minimum.", "A distortion to a lower symmetry shifts atoms by up to 0.02 Å, which is averaged out in the structure that is given."]}, "run_times": {"this_calculation": ["r²SCAN single point with density of states, with its SCF unconverged, 3 runs (40 atoms, 280-point k-mesh for the density of states, spin-polarised): from 21 min (48 k-points) to 2.7 h (144 k-points) on 16 vCPUs (AMD EPYC), summing to 4.6 h.", "r²SCAN single point with density of states (40 atoms, 48 k-points, 280-point k-mesh for the density of states, spin-polarised): 70 min on 32 vCPUs (AMD EPYC).", "r²SCAN single point with density of states, out of memory (40 atoms, 144 k-points, 280-point k-mesh for the density of states, spin-polarised): 12 s on 32 vCPUs (AMD EPYC).", "Together these used 111 vCPU-hours."]}}